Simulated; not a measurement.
{"formula": "Sr(SH)2·2H2O", "space_group": "C2/m", "property": "refractive index and optical absorption", "method": {"name": "r²SCAN+rVV10 by independent particles, moved to HSE06's gap, without excitons, local fields, phonons or spin–orbit coupling", "program": "dft", "known_error": "In our tests on 54 crystals with direct gaps over 1.2 eV, it missed the refractive index measured below the gap by 3% on average, while Abbe numbers were about a quarter too high, and absorption near the edge was often only half the measured."}, "notes": ["Local fields would lower the index and the absorption most for light polarised perpendicular to its chains.", "The remaining notes are on the crystal's structure and ground state.", "The gap in r²SCAN+rVV10 is typically 20 to 30% too narrow, by our tests."], "structure": {"cell": {"a": 11.5, "b": 4.629, "c": 5.824, "beta": 114.69}, "sites": [["Sr", "2a", 0, 0, 0], ["O", "4i", 0.1533, 0, 0.4696], ["H", "4i", 0.5015, 0, 0.3306], ["H", "8j", 0.1601, 0.1659, 0.5786], ["S", "4i", 0.3795, 0, 0.1543]], "relaxed_in": "r²SCAN+rVV10", "starting_structure": "a calculated one from the Alexandria database"}, "values": {"refractive_index_at_long_wavelengths": 1.76, "electronic_permittivity": 3.1, "refractive_index_at_589_nm": 1.8, "refractive_index_at_589_nm_by_polarisation": {"nearly perpendicular to the bc plane": 1.76, "at 4° from c": 1.81, "along b": 1.82}, "birefringence_at_long_wavelengths": 0.055, "birefringence_at_589_nm": 0.062, "abbe_number": 32, "onset_of_direct_absorption_at_1_per_μm_eV": 5.2, "onset_above_band_gap_eV": 0.24, "onset_of_direct_absorption_at_10_per_μm_eV": 5.72, "direct_absorption_at_589_nm_per_μm": 0, "efficiency_of_an_ideal_solar_cell_0.5_μm_thick_by_direct_absorption_percent": 0.0}, "ground_state": {"method": "r²SCAN+rVV10", "program": "dft", "energy_above_hull_meV_per_atom": 24, "magnetic_order": "none"}, "notes_on_the_results": {"notes": ["Every transition is moved up by 0.74 eV, which makes the least direct gap 5.09 eV, as in HSE06. The band gap in HSE06 is 4.97 eV, and without phonons nothing is absorbed between the two.", "The transition across r²SCAN+rVV10's least direct gap, at Γ, is allowed: its Kane energy 2|p|²/m is 1.73 eV, as a mean over polarisations. Another strong transition lies only 0.15 eV higher, and isn't counted.", "Some polarisation reaches 1 per μm at 5.11 eV, and at 5.66 eV all of them do, a spread of 0.56 eV. The first polarisation lies along b and the last at 37° from a, 90° apart.", "Up to 12 eV, the mean ε₂, smoothed by 0.1 eV, has peaks of 4.1 at 7.7 eV, 3.9 at 9.4 eV and 4.1 at 10.3 eV.", "The onsets share the error of HSE06's gap. In our tests on crystals other than halides to which it gave 4 to 6 eV, HSE06 missed 14 measured band gaps by 0.4 eV on average, nearly always too narrow, and 28 edges of absorption by as much, either way."]}, "run_times": {"this_property": ["HSE06 single point with band energies (11 atoms, 48 k-points, bands at 5 k-points): 11 s on 16 vCPUs (Intel Xeon).", "r²SCAN+rVV10 single point with independent-particle optics (11 atoms, 120 k-points, 60-point k-mesh for the optics, 57 bands, k·p interpolation between the k-points): 28 s on 4 vCPUs (Intel Xeon).", "r²SCAN+rVV10 single point with independent-particle optics (11 atoms, 120 k-points, 1 k-point for the optics, 24 empty bands): 17 s on 4 vCPUs (Intel Xeon).", "Together these used 5.9 vCPU-minutes."]}}